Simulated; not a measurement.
{"formula": "CoSn(SO4)2", "space_group": "P-1", "property": "effective masses", "method": {"name": "r²SCAN+U without spin–orbit coupling or phonons, as the bare bands' conductivity masses, averaged over each edge's carriers at 300 K", "program": "The DFT code and BoltzTraP2 26.3.1"}, "notes": ["A carrier's mass is the harmonic mean over directions.", "The distance to the next band is the least at one k-point, among the states within 0.1 eV of the edge.", "The moments are held in their order, which a real crystal may have lost at 300 K. Another order, even of nearly the same energy, can halve or double a heavy mass.", "Values are capped at 50 mₑ. A heavier mass is only rough, and the interpolation's noise can make it far too light.", "These masses can depend strongly on the U, and with the same U two codes differed by a quarter in one of our tests. Real carriers in such a crystal may hop as small polarons, which are left out.", "The remaining notes are on the crystal's structure and ground state.", "The crystal's structure is within 0.1 Å of space group C2/m.", "In our tests on oxides, the gap in r²SCAN with a U missed measured ones by 0.5 eV on average, and was about as often too wide as too narrow.", "r²SCAN+U can choose the wrong magnetic order, or give one to a crystal that really has none.", "With a U, an order of the d orbitals can distort a crystal far more than it really does."], "caution": "Some of these results are doubtful; see the notes after them.", "structure": {"cell": {"a": 4.807, "b": 4.83, "c": 7.403, "alpha": 87.06, "beta": 86.69, "gamma": 65.9}, "sites": [["Co", "1a", 0, 0, 0], ["Sn", "1b", 0, 0, 0.5], ["S", "2i", 0.3674, 0.3687, 0.7787], ["O", "2i", 0.237, 0.7078, 0.7876], ["O", "2i", 0.2472, 0.2459, 0.9327], ["O", "2i", 0.2934, 0.7509, 0.2123], ["O", "2i", 0.2984, 0.2942, 0.6001]], "relaxed_in": "r²SCAN+U (U = 2.3 eV on Co)", "starting_structure": "a calculated one from the Alexandria database"}, "values": {"electron_mass_mₑ": "over 50", "electron_masses_by_direction_mₑ": {"at 24° from a": "over 50", "at 15° from [1−11]": "over 50", "at 19° from the normal to the ac plane": "over 50"}, "electron_density_of_states_mass_mₑ": 33, "effective_density_of_conduction_states_at_300_K_per_cm3": 4.8e+21, "distance_to_the_next_conduction_band_of_its_spin_eV": 0.72, "hole_mass_mₑ": 3.3, "hole_masses_by_direction_mₑ": {"at 10° from [1−11]": 1.7, "at 14° from [1−1−1]": 3.6, "at 6° from [110]": 17}, "hole_density_of_states_mass_mₑ": 4.2, "effective_density_of_valence_states_at_300_K_per_cm3": 2.2e+20, "distance_to_the_next_valence_band_of_its_spin_eV": 0.21}, "ground_state": {"method": "r²SCAN+U", "program": "dft", "energy_above_hull_meV_per_atom": 49, "magnetic_order": "antiferromagnetic"}, "notes_on_the_results": {"notes": ["Electrons: 500 mₑ at 24° from a, 750 at 15° from [1−11] and 2100 at 19° from the normal to the ac plane, with a harmonic mean of 780. Their density-of-states mass, with all bands and valleys, is 33.4 mₑ. At the edge's own wavevector, the next band of its spin lies 0.80 eV higher. Among the states within 0.1 eV of the edge, that vertical distance falls to about 0.72 eV.", "The magnetic cell is twice as large as the crystal's primitive cell. That folds the bands, so the next band can be the same one, brought from another wavevector.", "The remaining notes are on the crystal's structure and ground state.", "The crystal's relaxation began in space group C2/m with 12 atoms in the primitive cell, and didn't keep that symmetry."], "on_the_method": {"known_error": "We have no test on magnets or on bands as narrow as its electrons' and holes', whose masses depend strongly on the functional and the U, and whose real carriers often hop as small polarons."}}, "run_times": {"this_property": ["r²SCAN+U single point with band energies, 4 runs (24 atoms, 128 k-points, spin-polarised): from 46 s (bands at 101 k-points) to 76 s (bands at 320 k-points) on 16 vCPUs (AMD EPYC), summing to 4.1 min.", "BoltzTraP2, band interpolation and Boltzmann transport (24 atoms, 8 bands, 356 irreducible k-points): 5 s on 4 vCPUs (AMD EPYC).", "Together these used 66 vCPU-minutes."]}}